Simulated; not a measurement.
{"formula": "MgTiPd2Bi2", "space_group": "I-42d", "property": "infrared spectrum", "method": {"name": "r²SCAN, from the harmonic vibrations at Γ and the Born charges", "program": "dft", "known_error": "In our tests of r²SCAN on 200 measured infrared and Raman lines of 41 crystals, half of the frequencies were within 1.6% and nine in ten within 7%, soft ones worst, but no intensity was compared with a measurement."}, "notes": ["By symmetry, the optical modes are 2A1 + 4B1, seen in Raman spectra alone; 4B2 + 10E, seen in both Raman and infrared spectra; and 3A2, seen in neither.", "Only a few kinds of bond are examined in naming a mode's motion, so it may also stretch others.", "The lines are at their harmonic, transverse frequencies. Stability away from Γ wasn't calculated. Intensities are areas, averaged over directions and for a mole of the formula as it's written. A relative one has the largest as 100, and is null where symmetry forbids the line. Brackets give the direction of the field that is absorbed. Only the main shares of the kinetic energy are given.", "The remaining notes are on the crystal's structure and ground state.", "The ground state's two gaps alone don't show whether spin–orbit coupling has inverted the bands.", "Without spin–orbit coupling, the gap in r²SCAN of a compound of Pb, Bi or Po can be far wider than the real one, as it is in PbTe and Bi₂Te₃."], "caution": "Some of these results are doubtful; see the notes after them.", "structure": {"cell": {"a": 6.358, "c": 12.828}, "sites": [["Mg", "4a", 0, 0, 0], ["Ti", "4b", 0, 0, 0.5], ["Pd", "8d", 0.2705, 0.25, 0.125], ["Bi", "8c", 0, 0, 0.2444]], "relaxed_in": "r²SCAN", "starting_structure": "a calculated one from the Open Quantum Materials Database"}, "values": {"infrared_active_lines": 14, "strongest_line_cm-1": null}, "ground_state": {"method": "r²SCAN", "program": "dft", "energy_above_hull_meV_per_atom": 0, "magnetic_order": "none"}, "notes_on_the_results": {"notes": ["In r²SCAN the least direct gap is only 0.14 eV, under our limit of 0.3 eV, below which the response to a field may not be converged. So the spectrum's numbers are only as calculated, and none but the number of lines counts as a value.", "The Born charges, as means over directions and each element's atoms, are 2.51 for Mg, 1.83 for Ti, −2.67 for Pd and 0.50 for Bi. A line's dipole needn't follow from the mean Born charges, since their principal values run from 1.37 to 2.06 for Ti, from −3.13 to −1.91 for Pd and from 0.09 to 0.90 for Bi.", "Spin–orbit coupling may invert the bands, and these values, which leave it out, could then be far off."]}, "run_times": {"this_property": ["r²SCAN DFPT Γ-point phonons, permittivity and Born charges with their ground state (12 atoms, 147 k-points, 10×10×10 k-mesh for the density and further k-points of its own for the field's response): 4.7 min on 16 vCPUs (Intel Xeon)."]}}